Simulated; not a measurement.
{"formula": "AgGeTaO5", "space_group": "C2/c", "property": "band gap under pressure", "method": {"name": "r²SCAN, from cells of slightly less and more volume with the shape and atoms relaxed, at 0 K", "program": "dft", "known_error": "In our tests of r²SCAN on nine mostly stiff crystals without moments, the gap's dE/d ln V was on average 1.0 eV from the measured one and its dE/dP 7 meV per GPa, though a soft crystal's error per GPa can be many times that."}, "notes": ["The slopes leave out spin–orbit coupling, which can change them.", "The remaining notes are on the crystal's structure and ground state.", "r²SCAN puts Cu's and Ag's filled d levels too high, so such a compound's gap is typically 0.8 to 1.5 eV too narrow, and can close."], "caution": "Some of these results are doubtful; see the notes after them.", "structure": {"cell": {"a": 6.909, "b": 9.01, "c": 7.466, "beta": 115.14}, "sites": [["Ag", "4e", 0, 0.3285, 0.25], ["Ge", "4e", 0, 0.6841, 0.25], ["Ta", "4a", 0, 0, 0], ["O", "4e", 0, 0.0629, 0.25], ["O", "8f", 0.0953, 0.2036, 0.6129], ["O", "8f", 0.199, 0.4345, 0.9091]], "relaxed_in": "r²SCAN", "starting_structure": "a calculated one from the Open Quantum Materials Database"}, "values": {"gap_slope_with_pressure_meV_per_GPa": null, "gap_slope_with_log_volume_eV": null, "least_direct_gap_slope_with_log_volume_eV": null, "hydrostatic_bulk_modulus_GPa": 87.1}, "ground_state": {"method": "r²SCAN", "program": "dft", "energy_above_hull_meV_per_atom": 9, "band_gap_eV": 2.7, "band_gap_with_spin_orbit_eV": 2.62, "magnetic_order": "none"}, "notes_on_the_results": {"notes": ["With 2% less and more volume (steps of 0.02 in ln V), and the shape and atoms relaxed, the pressure changes by +1.87 and −1.62 GPa, which is a bulk modulus of 87.1 GPa. Each 1% of volume changes a by 0.88%, b by −0.02% and c by 0.35%, and the angles too.", "The r²SCAN gap changes by −112 meV when squeezed and by +74 meV when stretched. Those make no single slope. The squeezed side alone gives a dE/d ln V of 5.62 eV and the stretched side 3.71, and neither counts as a result.", "The least direct gap changes by −92 meV when squeezed and by +78 meV when stretched. Those make no single slope. The squeezed side alone gives a dE/d ln V of 4.59 eV and the stretched side 3.89, and neither counts as a result."]}, "run_times": {"this_property": ["r²SCAN relaxation in a fixed cell, 9 runs (16 atoms, 175 k-points): from 12 s (3 steps) to 28 s (6 steps) on 16 vCPUs (AMD EPYC), summing to 3.0 min.", "r²SCAN single point with band energies, 3 runs (16 atoms): from 7 s (45 k-points, bands at 63 k-points) to 9 s (45 k-points, bands at 60 k-points) on 16 vCPUs (AMD EPYC), summing to 24 s.", "Together these used 54 vCPU-minutes."]}}